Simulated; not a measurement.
{"formula": "MgMn2Fe2(PO4)4", "space_group": "Pm", "property": "band gap", "method": {"name": "HSE06, without phonons or spin–orbit coupling", "program": "dft", "known_error": "In our tests on 44 magnetic insulators of 3d metals, HSE06 missed the measured gap, mostly an edge of absorption, by 0.7 eV on average, and was usually too wide."}, "notes": ["Whether the gap is direct is judged in the zone of the magnetic cell, which is twice as large as the crystal's primitive cell and folds its bands.", "HSE06 can hold up moments and open a false gap in a compound that is really a metal, as many with one d electron or a mixed valence are.", "The remaining notes are on the crystal's structure and ground state.", "r²SCAN+U can choose the wrong magnetic order, or give one to a crystal that really has none."], "caution": "The crystal's structure or ground state is in some doubt; see the notes after the results.", "structure": {"cell": {"a": 4.972, "b": 5.908, "c": 9.848, "beta": 92.48}, "sites": [["Mg", "1a", 0.0024, 0, 0.0015], ["Mn", "1a", -0.0072, 0, 0.6424], ["Mn", "1b", 0.4916, 0.5, 0.7062], ["Fe", "1a", 0.5962, 0, 0.1807], ["Fe", "1b", 0.1431, 0.5, 0.2167], ["P", "1a", 0.1737, 0, 0.3451], ["P", "1a", 0.4696, 0, 0.838], ["P", "1b", 0.696, 0.5, 0.0205], ["P", "1b", 0.9393, 0.5, 0.5267], ["O", "1a", 0.2615, 0, 0.4913], ["O", "1a", 0.393, 0, 0.9905], ["O", "1a", 0.7762, 0, 0.8345], ["O", "1a", 0.872, 0, 0.3198], ["O", "1b", 0.2472, 0.5, 0.5588], ["O", "1b", 0.4088, 0.5, 0.0642], ["O", "1b", 0.7248, 0.5, 0.8671], ["O", "1b", 0.9137, 0.5, 0.3701], ["O", "2c", 0.3014, 0.2038, 0.2652], ["O", "2c", 0.3333, 0.2059, 0.7693], ["O", "2c", 0.7952, 0.2983, 0.591], ["O", "2c", 0.8596, 0.2936, 0.0842]], "relaxed_in": "r²SCAN+U (U = 1.7 eV on Mn and 2.5 eV on Fe)", "starting_structure": "a calculated one from the Alexandria database"}, "values": {"band_gap_eV": 1.53, "gap_type": "indirect", "least_direct_gap_eV": 1.79, "sizes_of_the_largest_moments_within_atomic_spheres_μB": {"Mn": 4.15, "Fe": 4.01, "O": 0.11}}, "ground_state": {"method": "r²SCAN+U", "program": "dft", "energy_above_hull_meV_per_atom": 74, "band_gap_eV": 0.28, "magnetic_order": "antiferromagnetic", "kind_of_order_is_decided_in_this_method": false}, "notes_on_the_results": {"notes": ["The remaining notes are on the crystal's structure and ground state.", "The magnetic order is undecided, since the lowest states are too close to rank with confidence."]}, "run_times": {"this_property": ["HSE06 single point with band energies, 2 runs (50 atoms, 18 k-points, spin-polarised): 95 s (bands at 5 k-points) and 2.0 min (bands at 7 k-points) on 32 vCPUs."]}}